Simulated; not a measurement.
{"formula": "CrRu", "space_group": "Cmmm", "property": "orbital make-up of the electronic states", "method": {"name": "r²SCAN, with Löwdin's projections of the states", "program": "our DFT code", "known_error": "In our tests on 61 crystals, our DFT code and VASP agreed within 0.05 eV on a centre and 1 point on a share nine times in ten, but another choice of orbitals often changes a share by 10 to 60% of itself, and typically moves a centre by 0.1 eV, or by 0.3 for an early metal's d and 0.7 for a metal's p."}, "notes": ["Our DFT code projects the states on free atoms' orbitals, made orthogonal by Löwdin's method, and our own script averages over energy, so counts and shares are approximate.", "A shell's centre is the mean energy of the middle 80% of its filled states, over all its element's atoms, and its marks are the means around their 10% and 90% points. Its count includes its share of the bonds, so a formally empty shell has one too.", "Energies are from the Fermi level, and states are counted down to −12 eV, or −17 for Cr 3d. A shell may have gaps between its marks, so its centre is a mean and needn't be a level. Weight in a distant band can pull a mark far out, and the centre too.", "Densities of states are of both spins, and are converged to about 5%, except beside narrow peaks and in dips. Those at the Fermi level are averaged over about 0.1 eV, so beside a steep edge they take in its tail.", "The rest of the states lies in shells that aren't named, such as most elements' outer s, or in no orbital, as between the atoms. Most metals' empty p shells aren't projected on, so their neighbours' counts and shares take in part of that weight.", "The remaining notes are on the crystal's structure and ground state.", "r²SCAN puts the magnetic metals Cr, Fe and Co too low in energy beside many of their compounds, so one that has been made can seem unstable, most of all where that element is among its competing phases.", "r²SCAN can give a metal moments that are too large, or that the real one lacks, and can choose the wrong order."], "caution": "The crystal's structure or ground state is in some doubt; see the notes after the results.", "structure": {"cell": {"a": 5.843, "b": 6.358, "c": 2.799}, "sites": [["Cr", "4g", 0.2073, 0, 0], ["Ru", "4j", 0, 0.2859, 0.5]], "relaxed_in": "r²SCAN", "starting_structure": "a calculated one from the Alexandria database"}, "values": {"filled_shells": {"Cr 3d": {"electrons_per_atom": 5.0, "centre_eV": -2.19, "lower_mark_eV": -4.5, "upper_mark_eV": -0.5}, "Ru 4d": {"electrons_per_atom": 7.3, "centre_eV": -2.83, "lower_mark_eV": -4.8, "upper_mark_eV": -0.7}}, "states_at_the_fermi_level_per_eV_per_atom": 0.75, "mean_states_per_eV_per_atom_in_ranges_from_the_fermi_level": {"−1.5 to 0 eV": 1.3, "−0.3 to 0 eV": 0.99, "0 to 0.3 eV": 0.79, "0 to 1.5 eV": 0.87}, "shares_at_the_fermi_level_percent": {"Cr 3d": 49, "Ru 4d": 41, "the rest": 10}, "states_at_the_fermi_level_per_eV_per_atom_of_its_element": {"Cr 3d": 0.73, "Ru 4d": 0.61}}, "ground_state": {"method": "r²SCAN", "program": "our DFT code", "energy_above_hull_meV_per_atom": 136, "magnetic_order": "antiferromagnetic"}, "notes_on_the_results": {"notes": ["Within 1.5 eV of the Fermi level the density of states, per eV and atom and averaged over about 0.1 eV, is highest (1.64) at −0.70 eV. Within 1.5 eV of the Fermi level it is lowest (0.63) at +0.90 eV.", "The remaining notes are on the crystal's structure and ground state.", "In its magnetic order, a distortion shifts atoms by up to 0.01 Å, which is averaged out in the structure that is given."]}, "run_times": {"this_property": ["Our DFT code, r²SCAN single point with density of states (16 atoms, 7×7×7 k-mesh, 13×13×13 k-mesh for the density of states, spin-polarised): 2.3 min on 16 vCPUs (AMD EPYC)."]}}